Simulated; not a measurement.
{"formula": "CaSbF5", "space_group": "P2_1/c", "property": "lattice thermal conductivity", "of": {"temperature_K": 600}, "method": {"name": "the phonons' Boltzmann equation with three-phonon, four-phonon and isotope scattering, and wave-like tunnelling between branches, on forces from r²SCAN", "program": "The DFT code, phono3py 4.13 and FourPhonon 1.3, with our own scripts for the force constants", "known_error": "In our tests near 300 K, some in PBEsol, crystals that were too anharmonic for this method or had imaginary modes came out at 0.3 to 4 times the measured value."}, "notes": ["The crystal is taken as perfectly ordered, and any mixing of its elements on one kind of site, as in a solid solution, would usually lower the conductivity, and greatly if their masses differ widely.", "An element's sites are numbered in the order in which the structure lists them.", "Wavevectors q are in the reciprocal axes of the conventional cell.", "The values leave out spin–orbit coupling.", "The remaining notes are on the crystal's structure and ground state.", "The gap of a halide in r²SCAN is typically 25 to 35% too narrow, by our tests."], "caution": "Some of these results are doubtful; see the notes after them.", "structure": {"cell": {"a": 5.989, "b": 10.875, "c": 8.046, "beta": 129.18}, "sites": [["Ca", "4e", -0.0061, 0.0123, 0.2477], ["Sb", "4e", 0.4365, 0.748, 0.6577], ["F", "4e", 0.1459, 0.5989, 0.0607], ["F", "4e", 0.1655, 0.5922, 0.5933], ["F", "4e", 0.1413, 0.7335, 0.3415], ["F", "4e", 0.3889, 0.1156, 0.918], ["F", "4e", 0.4071, 0.1232, 0.4379]], "relaxed_in": "r²SCAN", "starting_structure": "a calculated one from the Alexandria database"}, "values": {"conductivity_W_per_m_K": null}, "ground_state": {"method": "r²SCAN", "program": "dft", "energy_above_hull_meV_per_atom": 14, "magnetic_order": "none"}, "notes_on_the_results": {"notes": ["The conductivity isn't settled, since at 600 K the calculated widths of its phonons are on average 21.5% of their frequencies, counting none as over 100%, and we trust this perturbation theory only up to 8%. The fitted force constants give no imaginary phonon.", "The solution itself came to 1.01 W/(m K), as a mean over directions. That and the figures below may be far off, and count as no values. In our tests, crystals that were too anharmonic mostly came out at 0.4 to 0.9 times their measured conductivities, but CuI at 4 times. The force constants were fitted to the forces in 70 randomly displaced supercells, with Born charges found by perturbation theory with r²SCAN.", "By direction, the solution came to 1.03 W/(m K) along a, 1.26 along b and 0.88 along c, and its principal values are 0.76, 1.03 and 1.26. The lowest lies 4° from the normal to a and b.", "The heat capacity is 2.76 MJ/(m³ K). In displacements as large as classical thermal motion's, the cubic forces are 27% of the harmonic ones. The strongest bonds set that figure, which says little of a loosely held atom. Over all the modes, most of which carry little heat, the phonons' widths are on average 21.5% of their frequencies. Four-phonon collisions make 31% of the scattering of those that carry the heat.", "Half of the heat is carried by phonons below 45 cm⁻¹, and nine tenths below 369, in a spectrum that reaches 550. Half is carried by free paths of over 1.1 nm, in modes that hold 1.3% of the heat capacity. Half is carried by phonons that are faster than 2.1 km/s, and half by those that live longer than 0.47 ps. These medians follow whichever modes still carry the heat, so more scattering can raise them.", "By frequency, in steps of 50 cm⁻¹ from zero, the shares of the heat are 54, 14, 6, 5, 3, 4, 2, 2 and 4%, with 5% above 450. By branch, counted from the lowest at each wavevector, the first 6 carry 24, 19, 11, 3, 1 and 2%, and the other 78 together 39%.", "These are the 8 modes with the largest shares of the heat on this mesh of 225 wavevectors, each with its number of equivalent wavevectors, its frequency, speed and lifetime, and their joint share: branch 2 at q = (0, 1/5, 0), ×2, 22 cm⁻¹, 3.5 km/s, 4.6 ps, 3.0%; branch 1 at q = (1/9, 0, 0), ×2, 12 cm⁻¹, 2.5 km/s, 5.7 ps, 2.7%; branch 1 at q = (1/9, 2/5, 0), ×4, 24 cm⁻¹, 4.0 km/s, 1.5 ps, 2.3%; branch 1 at q = (0, 1/5, 0), ×2, 17 cm⁻¹, 2.7 km/s, 5.5 ps, 2.2%; branch 3 at q = (0, 1/5, 0), ×2, 27 cm⁻¹, 4.1 km/s, 2.4 ps, 2.1%; branch 2 at q = (1/9, 0, −1/5), ×2, 26 cm⁻¹, 3.1 km/s, 2.7 ps, 2.1%; branch 1 at q = (0, 1/5, 1/5), ×4, 18 cm⁻¹, 2.8 km/s, 2.1 ps, 2.0%; branch 1 at q = (1/9, 1/5, −1/5), ×4, 21 cm⁻¹, 2.2 km/s, 3.3 ps, 2.0%. The modes nearest Γ also stand for the longer waves that the mesh misses, so their shares, and those of the lowest frequencies, depend on the mesh. The four-phonon rates are sampled at random, so the lifetime and share of a mode that is scattered mostly that way can be far off.", "It would be 13% higher without four-phonon scattering, the same with one isotope of each element, and the same by relaxation times, which treat every collision as resisting the flow. Tunnelling between modes gives 77% of it, or 0.78 W/(m K), which is left out of the shares of the heat above. Our own correction for the longest sound waves, which phono3py's mesh samples poorly, gives 3% of the conductivity. In grains of 100 nm, whose walls scatter every phonon, it is 1.01 W/(m K), or 100% as much. That includes 0.78 W/(m K) of tunnelling, which was calculated again with the walls' scattering added to the modes' widths. Of the heat in those grains, tunnelling aside, half is carried below 46 cm⁻¹ and nine tenths below 378, and the lowest three branches carry 53%. With tunnelling, the conductivity within such a grain is 1.02 W/(m K) along a, 1.24 along b and 0.88 along c. Tunnelling isn't calculated again for the mean values without four-phonon scattering and with one isotope of each element, but is held at 0.78 W/(m K).", "By the fitted force constants, the lowest optical mode at Γ is 45 cm⁻¹, with 54% of its kinetic energy on F (30% on F2), 35% on Sb and 11% on Ca; and the lowest mode of the waves that double the cell, at q = (0, 0, 1/2), is 22 cm⁻¹, with 43% of its kinetic energy on Sb, 37% on F (11% on F2) and 20% on Ca. Under 40 cm⁻¹ the fit can be off by tens of cm⁻¹, and can hide a weak instability. A mode can be low because its atoms are heavy, so these shares needn't show which atom is held most loosely.", "At 600 K its phonons are strongly damped. Heat then also shifts their frequencies, which is left out, and can change the value by a third or more.", "A separate calculation of its harmonic spectrum, by frozen waves, found no imaginary mode at its own wavevectors.", "The remaining notes are on the crystal's structure and ground state.", "The crystal's relaxation moved far from the starting structure.", "Started from a learned potential's guess instead, DFT relaxes the crystal into another form, with space group Cmcm and 13.82 Å³ per atom, which is 3 meV per atom lower."]}, "run_times": {"this_property": ["Drawing of randomly displaced supercells: 3 s on 4 vCPUs (AMD EPYC).", "r²SCAN single point, 66 runs: from 7 s (112 atoms, 2 k-points) to 41 s (140 atoms, 4 k-points) on 16 vCPUs, summing to 18 min.", "r²SCAN single point, 8 runs (84 atoms, 2 k-points): 23 to 27 s each on 4 vCPUs (Intel Xeon), summing to 3.3 min.", "r²SCAN DFPT permittivity and Born charges with their ground state (28 atoms, 36 k-points, further k-points of its own for the field's response): 24 s on 16 vCPUs (Intel Xeon).", "phono3py and FourPhonon, phonon Boltzmann transport with three-phonon scattering and randomly sampled four-phonon processes, after a fit of force constants to given forces (28 atoms, 225 three-phonon q-points): 12 min on 16 vCPUs (AMD EPYC).", "Together these used 8.2 vCPU-hours."]}}